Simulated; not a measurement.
{"formula": "Ba3BiIr2O9", "space_group": "C2/c", "property": "Bader charges", "method": {"name": "r²SCAN, with Bader's analysis of the density", "program": "our DFT code", "known_error": "In our tests on over 100 crystals, our DFT code's and VASP's mean charges of an element differed by 0.01 e in the median, and by about 0.3 e at most, in perchlorates, where our DFT code's match a calculation with all the electrons."}, "notes": ["Sites are numbered by element in the order of the structure's list, and are given only where an element's atoms differ by 0.05 e or more.", "A Bader charge is not an oxidation state: in a salt it's usually smaller, and in an alloy it also counts how the atoms share the space.", "Our own script averages the atoms' charges, and gives any maximum of the density on a bond between two like atoms of a non-metal or metalloid to those atoms.", "The values leave out spin–orbit coupling.", "The remaining notes are on the crystal's structure and ground state.", "r²SCAN can choose the wrong magnetic order, or give one to a crystal that really has none."], "caution": "The crystal's structure or ground state is in some doubt; see the notes after the results.", "structure": {"cell": {"a": 5.988, "b": 10.214, "c": 14.777, "beta": 92.25}, "sites": [["Ba", "4e", 0, 0.0056, 0.25], ["Ba", "8f", 0.0077, 0.3338, 0.5931], ["Bi", "4a", 0, 0, 0], ["Ir", "8f", 0.0158, 0.3354, 0.1665], ["O", "4e", 0, 0.4931, 0.25], ["O", "8f", 0.0384, 0.1735, 0.0955], ["O", "8f", 0.1948, 0.4039, 0.4277], ["O", "8f", 0.232, 0.0928, 0.9], ["O", "8f", 0.2422, 0.2676, 0.2619]], "relaxed_in": "r²SCAN", "starting_structure": "a measured one from the Crystallography Open Database"}, "values": {"mean_charges_e": {"Ba": 1.61, "Bi": 2.03, "Ir": 1.79, "O": -1.16}, "charges_of_unlike_sites_e": {"O1": -1.07, "O2": -1.2, "O3": -1.2, "O4": -1.21, "O5": -1.07}, "mean_basin_volumes_Å3": {"Ba": 23.1, "Bi": 15.7, "Ir": 11.4, "O": 13.1}}, "ground_state": {"method": "r²SCAN", "program": "our DFT code", "energy_above_hull_meV_per_atom": 7, "magnetic_order": "antiferromagnetic"}, "notes_on_the_results": {"notes": ["The remaining notes are on the crystal's structure and ground state.", "In r²SCAN, a gap as narrow as this crystal's is often half the real one, or less."]}, "run_times": {"this_property": ["Our DFT code, r²SCAN single point with Bader charges (30 atoms, 96 k-points, spin-polarised): 87 s on 16 vCPUs (AMD EPYC)."]}}